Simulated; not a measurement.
{"material": "amorphous Si₀.₉Al₀.₁O₁.₉₅ on InAs", "family": "amorphous insulators on silicon, germanium and other cubic channels", "design": {"channel": "InAs", "host": "Si", "guest": "Al", "share": 0.1, "nitrogen": 0}, "what": "one cell of amorphous Si₀.₉Al₀.₁O₁.₉₅", "formula": "Al4O78Si36", "method": "Quenched from the melt with the learned potential PET-MAD, which also gave the vibrations, and relaxed with its cell in r²SCAN (our DFT code). The gap with vibrations is from one snapshot, so its difference from the gap at rest is noisy. A gap is at Γ. It passes over one filled level for every 20 anions, and up to as many empty ones that are spread over fewer than ten atoms. The optical permittivity is from r²SCAN in VASP.", "check_against_measurements": {"summary": "This method failed its check, against internal photoemission from one group on 12 channels and photoemission from seven groups on silicon. Between channels, a change in the insulator's conduction edge over the channel's valence edge was 0.68 eV off (root mean square), where 0.5 was allowed and predicting no change gives 0.70. A change of insulator was 0.69 eV off for electrons, against 0.64, and 0.87 for holes, against 0.92. Without silica, both were about twice as far off as predicting no change. Against internal photoemission, the conduction edges of insulators other than silica lay 0.5 eV too low on silicon, on average, and 0.5 eV too high on germanium. Barriers for holes were 0.7 eV too high on average, and Al₂O₃'s and HfO₂'s on silicon 0.9 to 2.3 eV too high. Nine of the alloy channels weren't compared, SiGe among them. The channel's gap, which the barrier for electrons subtracts, is unchecked, as are the density, the permittivity and the bonds.", "properties": {}}, "caveats": ["By our own rule, a cell is partly crystallised if its cations' strongest Bragg peak is over half a perfect crystal's. Glassy ones have 0.15 to 0.4 of it, and some lie between.", "The hybrid's gaps of these glasses can miss those of real films by about 2 eV either way. Silica's is 9.9 eV against a measured 8.9 (Afanas'ev and Stesmans, 2000)."], "quench_ps": 13.8, "partly_crystallised": false, "density_g_cm3": 2.26, "optical_permittivity_zz": 2.158, "gap_ev": {"r2scan": 5.411, "hse06": 6.537, "dielectric_dependent_pbe0": 9.549, "dielectric_dependent_pbe0_with_vibrations": 9.176}, "cations": {"Al": {"anions_around": 4.25, "median_bond_angstrom": 1.764}, "Si": {"anions_around": 4.028, "median_bond_angstrom": 1.618}}, "largest_force_left_ev_angstrom": 0.017, "structure_from_learned_potential": {"lattice_angstrom": [[11.996, 0.0, 0.0], [0.0, 11.996, 0.0], [0.0, 0.0, 11.996]], "sites_fractional": [["O", 0.8943, 0.8304, 0.9916], ["O", 0.3084, 0.0173, 0.0833], ["O", 0.4651, 0.2391, 0.8858], ["O", 0.2418, 0.6738, 0.4816], ["O", 0.9047, 0.0997, 0.3207], ["O", 0.4471, 0.407, 0.0243], ["O", 0.7464, 0.651, 0.0314], ["Si", 0.1387, 0.2584, 0.7454], ["O", 0.5644, 0.9141, 0.6361], ["O", 0.4535, 0.0109, 0.4771], ["O", 0.3358, 0.496, 0.6903], ["O", 0.4249, 0.8404, 0.7772], ["O", 0.5365, 0.4412, 0.6064], ["O", 0.3416, 0.7348, 0.0544], ["Si", 0.4777, 0.7347, 0.0529], ["O", 0.5171, 0.6584, 0.1571], ["Si", 0.439, 0.7113, 0.8138], ["Si", 0.2539, 0.7396, 0.9516], ["O", 0.0949, 0.1615, 0.4217], ["O", 0.1461, 0.6593, 0.9728], ["O", 0.232, 0.9464, 0.4465], ["Si", 0.2134, 0.4582, 0.6527], ["Si", 0.4284, 0.3552, 0.1474], ["Si", 0.8829, 0.5738, 0.7658], ["Si", 0.6194, 0.1645, 0.1485], ["O", 0.7225, 0.945, 0.9795], ["Si", 0.5904, 0.9641, 0.9906], ["O", 0.9873, 0.9804, 0.4961], ["O", 0.5618, 0.9826, 0.8591], ["Si", 0.8518, 0.9594, 0.0085], ["Si", 0.0038, 0.3516, 0.0661], ["Si", 0.0517, 0.5697, 0.9447], ["O", 0.8058, 0.5288, 0.4442], ["O", 0.9222, 0.0411, 0.9267], ["O", 0.8348, 0.6863, 0.8279], ["O", 0.2997, 0.3193, 0.1414], ["Al", 0.1753, 0.8657, 0.3321], ["O", 0.2255, 0.3751, 0.5507], ["O", 0.9414, 0.6175, 0.0162], ["O", 0.6445, 0.3739, 0.9627], ["Si", 0.9567, 0.279, 0.5829], ["O", 0.8995, 0.1795, 0.5165], ["Si", 0.786, 0.3395, 0.7699], ["O", 0.0072, 0.5643, 0.8192], ["O", 0.7291, 0.2245, 0.0918], ["Al", 0.197, 0.2584, 0.4683], ["O", 0.0237, 0.5952, 0.4588], ["O", 0.0482, 0.2036, 0.8276], ["O", 0.8909, 0.5733, 0.6338], ["Si", 0.497, 0.9483, 0.7479], ["Si", 0.1905, 0.2898, 0.2172], ["Si", 0.758, 0.3123, 0.9982], ["Al", 0.829, 0.5471, 0.0936], ["O", 0.7431, 0.7107, 0.3329], ["O", 0.9888, 0.2252, 0.0278], ["O", 0.4443, 0.4569, 0.2321], ["O", 0.7873, 0.9176, 0.3078], ["Si", 0.4664, 0.506, 0.7029], ["O", 0.4263, 0.7965, 0.4931], ["O", 0.135, 0.0625, 0.9628], ["Si", 0.9866, 0.8456, 0.4827], ["Si", 0.8085, 0.0366, 0.2528], ["O", 0.0579, 0.7739, 0.5772], ["O", 0.5671, 0.0757, 0.0616], ["O", 0.6255, 0.5355, 0.3092], ["O", 0.9655, 0.3947, 0.5148], ["Si", 0.3221, 0.0382, 0.4224], ["Si", 0.3854, 0.1679, 0.7962], ["O", 0.5123, 0.6926, 0.9269], ["O", 0.4358, 0.0646, 0.7026], ["O", 0.8307, 0.5356, 0.2319], ["O", 0.6676, 0.3064, 0.716], ["O", 0.6858, 0.0999, 0.248], ["Si", 0.5618, 0.3098, 0.631], ["O", 0.2591, 0.2023, 0.7578], ["Si", 0.5036, 0.5729, 0.2642], ["O", 0.1537, 0.3915, 0.7577], ["Si", 0.2379, 0.0485, 0.1944], ["O", 0.2233, 0.319, 0.3402], ["O", 0.4318, 0.6258, 0.3642], ["Si", 0.5139, 0.3624, 0.9187], ["O", 0.2276, 0.8708, 0.9305], ["O", 0.886, 0.3071, 0.6913], ["O", 0.081, 0.2362, 0.6231], ["O", 0.0727, 0.3556, 0.1801], ["O", 0.8078, 0.2668, 0.883], ["Si", 0.7547, 0.8261, 0.3984], ["O", 0.5292, 0.8613, 0.0536], ["O", 0.5692, 0.2218, 0.5302], ["Si", 0.2556, 0.0017, 0.9609], ["O", 0.344, 0.0615, 0.8797], ["Si", 0.119, 0.6581, 0.5358], ["O", 0.1523, 0.9515, 0.2202], ["O", 0.6325, 0.8633, 0.4435], ["O", 0.5039, 0.4492, 0.8191], ["O", 0.8604, 0.3987, 0.0544], ["O", 0.8609, 0.0116, 0.1307], ["O", 0.0653, 0.4434, 0.9885], ["O", 0.4931, 0.6383, 0.7144], ["Si", 0.9774, 0.101, 0.4356], ["Si", 0.0236, 0.1302, 0.9366], ["Si", 0.3469, 0.7207, 0.409], ["Si", 0.8438, 0.7106, 0.9607], ["O", 0.8531, 0.8124, 0.4902], ["Al", 0.449, 0.1452, 0.5683], ["O", 0.4434, 0.2557, 0.6828], ["O", 0.2939, 0.785, 0.306], ["O", 0.315, 0.1559, 0.4976], ["O", 0.8007, 0.4711, 0.8028], ["O", 0.3108, 0.6805, 0.8437], ["O", 0.5218, 0.2558, 0.1734], ["Si", 0.9226, 0.5232, 0.5108], ["Si", 0.7514, 0.5773, 0.3309], ["O", 0.1667, 0.1621, 0.1826], ["O", 0.1406, 0.5707, 0.6366], ["Si", 0.5204, 0.8894, 0.51], ["O", 0.3337, 0.0674, 0.292], ["O", 0.0465, 0.8116, 0.3683]]}, "structure_after_r2scan": {"lattice_angstrom": [[11.727, -0.039, -0.367], [-0.039, 11.812, -0.096], [-0.367, -0.096, 12.57]], "sites_fractional": [["O", 0.8982, 0.8265, 0.9821], ["O", 0.3188, 0.0335, 0.0866], ["O", 0.4697, 0.2418, 0.8811], ["O", 0.2547, 0.6514, 0.4738], ["O", 0.9111, 0.0935, 0.3124], ["O", 0.4406, 0.4032, 0.0176], ["O", 0.7421, 0.6553, 0.025], ["Si", 0.1221, 0.2525, 0.7481], ["O", 0.5543, 0.9048, 0.645], ["O", 0.4532, 0.0093, 0.4874], ["O", 0.3274, 0.4695, 0.7124], ["O", 0.4057, 0.8393, 0.7765], ["O", 0.5276, 0.442, 0.6258], ["O", 0.3463, 0.7381, 0.0572], ["Si", 0.4841, 0.7368, 0.0512], ["O", 0.5279, 0.6611, 0.1525], ["Si", 0.4228, 0.7121, 0.8204], ["Si", 0.2507, 0.7468, 0.9599], ["O", 0.0916, 0.1807, 0.4209], ["O", 0.1412, 0.67, 0.9852], ["O", 0.2322, 0.9483, 0.428], ["Si", 0.2026, 0.452, 0.6555], ["Si", 0.4316, 0.3541, 0.1361], ["Si", 0.8858, 0.5766, 0.7599], ["Si", 0.628, 0.166, 0.1342], ["O", 0.725, 0.9463, 0.9766], ["Si", 0.5913, 0.9654, 0.9834], ["O", 0.0018, 0.9869, 0.4863], ["O", 0.5589, 0.9744, 0.8562], ["Si", 0.8572, 0.9546, 0.0117], ["Si", 0.0117, 0.3614, 0.0676], ["Si", 0.0517, 0.5742, 0.946], ["O", 0.8101, 0.5272, 0.4368], ["O", 0.9232, 0.0439, 0.9408], ["O", 0.824, 0.6794, 0.8253], ["O", 0.3034, 0.3069, 0.1384], ["Al", 0.175, 0.862, 0.318], ["O", 0.2092, 0.3735, 0.5519], ["O", 0.9368, 0.6136, 0.0087], ["O", 0.6487, 0.3806, 0.9726], ["Si", 0.9376, 0.2649, 0.589], ["O", 0.889, 0.1791, 0.4978], ["Si", 0.7851, 0.328, 0.7724], ["O", 0.0126, 0.5755, 0.8216], ["O", 0.742, 0.2215, 0.0842], ["Al", 0.2063, 0.2684, 0.4556], ["O", 0.0264, 0.5831, 0.4667], ["O", 0.0373, 0.2091, 0.8354], ["O", 0.891, 0.5895, 0.6333], ["Si", 0.4865, 0.9418, 0.7485], ["Si", 0.2001, 0.291, 0.2179], ["Si", 0.7658, 0.3158, 0.0002], ["Al", 0.8297, 0.5592, 0.0976], ["O", 0.7195, 0.7107, 0.3503], ["O", 0.9943, 0.2332, 0.0305], ["O", 0.4397, 0.4619, 0.2143], ["O", 0.7771, 0.9144, 0.3091], ["Si", 0.458, 0.5033, 0.7187], ["O", 0.4334, 0.789, 0.4856], ["O", 0.1423, 0.0776, 0.9668], ["Si", 0.9997, 0.8503, 0.4685], ["Si", 0.8115, 0.0251, 0.2464], ["O", 0.0827, 0.7785, 0.5541], ["O", 0.5677, 0.083, 0.0443], ["O", 0.634, 0.5229, 0.2909], ["O", 0.9483, 0.3937, 0.5487], ["Si", 0.3272, 0.0402, 0.4165], ["Si", 0.38, 0.168, 0.7986], ["O", 0.5067, 0.6966, 0.9278], ["O", 0.4229, 0.0597, 0.7066], ["O", 0.8383, 0.5662, 0.2314], ["O", 0.652, 0.3037, 0.742], ["O", 0.6912, 0.0955, 0.2296], ["Si", 0.552, 0.3085, 0.648], ["O", 0.2485, 0.2036, 0.7665], ["Si", 0.5102, 0.5735, 0.2521], ["O", 0.1285, 0.3896, 0.745], ["Si", 0.2476, 0.0484, 0.1931], ["O", 0.241, 0.3252, 0.336], ["O", 0.4463, 0.6244, 0.3521], ["Si", 0.5159, 0.3663, 0.9215], ["O", 0.2296, 0.8801, 0.94], ["O", 0.8538, 0.2646, 0.6855], ["O", 0.0592, 0.214, 0.6351], ["O", 0.085, 0.3661, 0.1787], ["O", 0.8142, 0.2745, 0.8897], ["Si", 0.7527, 0.831, 0.404], ["O", 0.5358, 0.8656, 0.0514], ["O", 0.5644, 0.2198, 0.5518], ["Si", 0.2626, 0.0129, 0.967], ["O", 0.3472, 0.0648, 0.8843], ["Si", 0.1329, 0.6522, 0.5299], ["O", 0.1672, 0.9416, 0.2047], ["O", 0.6425, 0.8782, 0.4634], ["O", 0.5097, 0.4603, 0.8321], ["O", 0.8668, 0.4069, 0.0623], ["O", 0.8668, 0.988, 0.1358], ["O", 0.0711, 0.4468, 0.9877], ["O", 0.4704, 0.6394, 0.7229], ["Si", 0.9787, 0.1072, 0.4283], ["Si", 0.0237, 0.138, 0.9415], ["Si", 0.3529, 0.7076, 0.4024], ["Si", 0.838, 0.7067, 0.9524], ["O", 0.8655, 0.8152, 0.4827], ["Al", 0.442, 0.1406, 0.5795], ["O", 0.4307, 0.2522, 0.6876], ["O", 0.2873, 0.7692, 0.3064], ["O", 0.3166, 0.1586, 0.4903], ["O", 0.8158, 0.4616, 0.7835], ["O", 0.2955, 0.6822, 0.8548], ["O", 0.5342, 0.2612, 0.1621], ["Si", 0.9195, 0.524, 0.5207], ["Si", 0.755, 0.5814, 0.3282], ["O", 0.167, 0.1594, 0.1952], ["O", 0.153, 0.5785, 0.6372], ["Si", 0.5233, 0.8873, 0.5179], ["O", 0.3461, 0.0661, 0.2934], ["O", 0.0419, 0.8167, 0.3533]]}, "run_times": ["r²SCAN and HSE06 on the channel's crystal in our DFT code (8 atoms): 52 s on 16 vCPUs (AMD EPYC).", "melt, quench and vibrations of the glass with PET-MAD, 6 runs (118 atoms): 2,426 to 2,746 s each on 4 vCPUs (AMD EPYC).", "r²SCAN relaxation of the glass in our DFT code, 6 runs (118 atoms): 82 to 181 s each on 16 vCPUs (AMD EPYC, Intel Xeon).", "levels of the glass in our DFT code, once with HSE06 and twice with dielectric-dependent PBE0, 6 runs (118 atoms): 219 to 574 s each on 16 vCPUs (AMD EPYC, Intel Xeon).", "melt and quench of the insulator on the channel with PET-MAD, 10 runs (274 atoms): 882 to 1,905 s each on 16 vCPUs (AMD EPYC, Intel Xeon).", "r²SCAN relaxation of the stack in our DFT code, 10 runs (274 atoms): 274 to 834 s each on 16 vCPUs (AMD EPYC, Intel Xeon)."]}